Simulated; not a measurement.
{"series": "Si(CH3)(N(CH3)2)* → SiN(CH3)2* + CH3*, on the clean faces of conductors", "what_changes": "the face", "about": "These values are gathered from the members' own records, and the series may have further members that aren't given here. A pair of members is compared in the methods that have both. The methods disagree on it if two put it in opposite orders, each by more than any stated margin, and it's otherwise too close to tell if one is within that margin. Signs are counted likewise. A percentage is null where the mean size is within the margin. Agreement between methods doesn't show that they're right.", "quantities": [{"quantity": "the reaction's energy, in eV", "methods_and_checks": ["Plane-wave PAW DFT. rev-vdW-DF2 made the structures and vibrations, from starts that learned potentials proposed, and r²SCAN+rVV10, optB88-vdW and RPBE are single points on those structures. optB88-vdW is close kin to rev-vdW-DF2, so their agreement shows little, and RPBE has no dispersion, so it binds large fragments too weakly. A star marks what is adsorbed. Each fragment is alone in its cell on a clean face, where a film that grows is crowded and rough. Energies are electronic, with no zero-point energy unless they say so. Against 9 binding energies of H, O and small molecules on Ru, Rh and Ir, derived from measurements, the mean absolute error was 0.33 eV (29% of the mean size) in rev-vdW-DF2, 0.49 (43%) in r²SCAN+rVV10, 0.33 (29%) in optB88-vdW and 0.29 (25%) in RPBE. In rev-vdW-DF2, all of them were too strong. RPBE's error is mostly that of NH₃ and two alkanes, which it binds too weakly or not at all. In rev-vdW-DF2, 7 differences between them of over 0.2 eV (0.61 on average) were 25% off, and 100% had the right sign. So rev-vdW-DF2 missed our pass mark (0.2 eV and 25%, with differences under 50% off and 85% right in sign). Trends between faces are barely tested. No measured case had a halogen, a precursor or a large ligand, or was on Mo or a compound."], "members": [{"member": "Mo(110)", "rev-vdW-DF2": -0.23, "r²SCAN+rVV10": -0.31, "optB88-vdW": -0.15, "RPBE": -0.43}, {"member": "W(110)", "rev-vdW-DF2": -0.18, "r²SCAN+rVV10": -0.34, "optB88-vdW": -0.08, "RPBE": -0.42}], "agreement": {"margin": 0.05, "all methods but RPBE": {"on_each_member's_sign": {"agree": 2, "disagree": 0}, "on_each_pair's_order": {"agree": 0, "disagree": 0, "too_close_to_tell": 1}}, "all methods": {"on_each_member's_sign": {"agree": 2, "disagree": 0}, "on_each_pair's_order": {"agree": 0, "disagree": 0, "too_close_to_tell": 1}}, "r²SCAN+rVV10 against rev-vdW-DF2": {"on_each_member's_sign": {"agree": 2, "disagree": 0}, "on_each_pair's_order": {"agree": 0, "disagree": 0, "too_close_to_tell": 1}, "mean_difference": -0.12, "mean_absolute_difference_as_percent_of_the_mean_size": 58.5, "mean_absolute_difference_in_changes_between_members_as_percent_of_their_mean_size": 160.0}, "optB88-vdW against rev-vdW-DF2": {"on_each_member's_sign": {"agree": 2, "disagree": 0}, "on_each_pair's_order": {"agree": 0, "disagree": 0, "too_close_to_tell": 1}, "mean_difference": 0.09, "mean_absolute_difference_as_percent_of_the_mean_size": 43.9, "mean_absolute_difference_in_changes_between_members_as_percent_of_their_mean_size": 40.0}, "RPBE against rev-vdW-DF2": {"on_each_member's_sign": {"agree": 2, "disagree": 0}, "on_each_pair's_order": {"agree": 0, "disagree": 0, "too_close_to_tell": 1}, "mean_difference": -0.22, "mean_absolute_difference_as_percent_of_the_mean_size": 107.3, "mean_absolute_difference_in_changes_between_members_as_percent_of_their_mean_size": 80.0}}}, {"quantity": "the barrier, as the rise from the reactants to the highest of them, the top and the products, in eV", "methods_and_checks": ["Plane-wave PAW DFT. rev-vdW-DF2 made the structures and vibrations, from starts that learned potentials proposed, and r²SCAN+rVV10, optB88-vdW and RPBE are single points on those structures. optB88-vdW is close kin to rev-vdW-DF2, so their agreement shows little, and RPBE has no dispersion, so it binds large fragments too weakly. A star marks what is adsorbed. Each fragment is alone in its cell on a clean face, where a film that grows is crowded and rough. Energies are electronic, with no zero-point energy unless they say so. Against 15 barriers of small molecules on Ru, Rh, Ir and NiAl, derived from measurements (three are those of functionals that match molecular beams, one of them RPBE), the mean absolute error was 0.41 eV (46% of the mean size) in rev-vdW-DF2, 0.50 (55%) in r²SCAN+rVV10, 0.35 (39%) in optB88-vdW and 0.16 (18%) in RPBE. On average rev-vdW-DF2 put the 7 from the gas 0.56 eV (77%) too low, the 5 splittings on the surface 0.29 eV (31%) too low and the 3 recombinations 0.28 eV (22%) too high. In rev-vdW-DF2, 29 differences between them of over 0.2 eV (0.87 on average) were 58% off, and 86% had the right sign. So rev-vdW-DF2 missed our pass mark (0.2 eV and 25%, with differences under 50% off and 85% right in sign). RPBE met it. Trends between faces are barely tested. No measured case had a halogen, a precursor or a large ligand, or was on Mo or a silicide."], "members": [{"member": "Mo(110)", "rev-vdW-DF2": 0.94, "r²SCAN+rVV10": 0.92, "optB88-vdW": 1.02, "RPBE": 0.82}, {"member": "W(110)", "rev-vdW-DF2": 1.0, "r²SCAN+rVV10": 1.04, "optB88-vdW": 1.06, "RPBE": 1.23}], "agreement": {"margin": 0.05, "all methods but RPBE": {"on_each_member's_sign": {"agree": 2, "disagree": 0}, "on_each_pair's_order": {"agree": 0, "disagree": 0, "too_close_to_tell": 1}}, "all methods": {"on_each_member's_sign": {"agree": 2, "disagree": 0}, "on_each_pair's_order": {"agree": 0, "disagree": 0, "too_close_to_tell": 1}}, "r²SCAN+rVV10 against rev-vdW-DF2": {"on_each_member's_sign": {"agree": 2, "disagree": 0}, "on_each_pair's_order": {"agree": 1, "disagree": 0}, "mean_difference": 0.01, "mean_absolute_difference_as_percent_of_the_mean_size": 3.1, "mean_absolute_difference_in_changes_between_members_as_percent_of_their_mean_size": 100.0}, "optB88-vdW against rev-vdW-DF2": {"on_each_member's_sign": {"agree": 2, "disagree": 0}, "on_each_pair's_order": {"agree": 0, "disagree": 0, "too_close_to_tell": 1}, "mean_difference": 0.07, "mean_absolute_difference_as_percent_of_the_mean_size": 7.2, "mean_absolute_difference_in_changes_between_members_as_percent_of_their_mean_size": 33.3}, "RPBE against rev-vdW-DF2": {"on_each_member's_sign": {"agree": 2, "disagree": 0}, "on_each_pair's_order": {"agree": 1, "disagree": 0}, "mean_difference": 0.055, "mean_absolute_difference_as_percent_of_the_mean_size": 18.0, "mean_absolute_difference_in_changes_between_members_as_percent_of_their_mean_size": 583.3}}}]}